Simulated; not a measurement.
{"formula": "BaNb(PO4)2", "space_group": "C2/m", "property": "vacancy", "of": {"defect": "P vacancy", "charge": 0}, "method": {"name": "r²SCAN supercell, relaxed in a fixed cell", "program": "dft", "known_error": "In 25 pure metals the vacancy's energy was 0.3 eV from the measured one on average and up to 1.1 eV off, and five vacancies other than O's in compounds with a gap were 0.2 to 1.1 eV too low; no alloy or metallic compound was checked, and of magnetic compounds only two oxides, whose O vacancies were 0.3 and 0.9 eV too high."}, "notes": ["Only the neutral defect was calculated, though in a crystal with a gap a charged one may cost less.", "The remaining notes are on the crystal's structure and ground state.", "r²SCAN can choose the wrong magnetic order, or give one to a crystal that really has none."], "caution": "The crystal's structure or ground state is in some doubt; see the notes after the results.", "structure": {"cell": {"a": 8.402, "b": 5.304, "c": 7.913, "beta": 95.05}, "sites": [["Ba", "2a", 0, 0, 0], ["Nb", "2c", 0, 0, 0.5], ["P", "4i", 0.3668, 0, 0.7167], ["O", "4i", 0.2285, 0, 0.5732], ["O", "4i", 0.3106, 0, 0.8927], ["O", "8j", 0.0331, 0.2607, 0.3081]], "relaxed_in": "r²SCAN", "starting_structure": "a calculated one, made by putting other elements into a structure from the Materials Project or the Crystallography Open Database and relaxing it with the learned potential PET-OMat"}, "values": {"formation_energy_with_its_atom_put_in_its_element_eV": null, "element_as": null, "change_of_net_moment_muB": null}, "ground_state": {"method": "r²SCAN", "program": "dft", "energy_above_hull_meV_per_atom": 13, "magnetic_order": "antiferromagnetic"}, "notes_on_the_results": {"notes": ["Its energy isn't settled. It changes the moments of atoms over 5.2 Å away by up to 0.5 μB, so the supercell has left the crystal's magnetic state. In a supercell of 96 atoms that repeats every 10.6 Å, the calculation gave 3.38 eV for the vacancy, against black P (space group Cmce; measured enthalpies usually start from red P or else from white P, which lies higher). The cell's net moment changed by 3.00 μB. A lone vacancy's energy in this crystal may be very different, so nothing here counts as a value. A learned potential (PET-OMat) gave DFT its first guess. Nine further starting structures for DFT had a new bond or two between the vacancy's anions, or one anion moved into the empty site. Those gave no clearly lower form.", "The remaining notes are on the crystal's structure and ground state.", "Without a U, the gap in r²SCAN of a compound with moments on an open d shell can be several times too narrow."]}, "run_times": {"this_property": ["The learned potential PET-OMat, relaxations of a supercell with a vacancy (95 atoms, 1 defect position): 5.2 min on 16 vCPUs (AMD EPYC).", "r²SCAN relaxation in a fixed cell, 12 runs (8 k-points, spin-polarised): from 2.8 min (96 atoms, 8 steps) to 6.5 min (95 atoms, 21 steps) on 16 vCPUs, summing to 56 min.", "r²SCAN single point, 9 runs (spin-polarised): from 11 s (24 atoms, 32 k-points) to 4.8 min (96 atoms, 36 k-points) on 16 vCPUs, summing to 16 min.", "Together these used 21 vCPU-hours.", "Its runs, timed or not, include those on the perfect crystal, but not any shared ones behind its element's energy."]}}